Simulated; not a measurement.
{"title": "Selective deposition: binding and first reactions of TiCl₄ [titanium tetrachloride] on Cu₂O(100) with 5.6 bridging OH per nm² (a model of copper's native oxide)", "notation": "A star marks what is bound to the surface.", "series": [{"series": "Selective deposition: TiCl₄ [titanium tetrachloride] on each surface", "what_changes": "the surface"}, {"series": "Selective deposition: each precursor on Cu₂O(100) with 5.6 bridging OH per nm² (a model of copper's native oxide)", "what_changes": "the precursor"}], "method": {"slab": "The slab was cut from the bulk crystal, with 4 planes of Cu, and an H on each outer O of both sides, so that every Cu is Cu(I) with two bonds. The whole slab was relaxed, and its lower half then held. Three anneals of 1.5 ps from 550 K in r²SCAN+rVV10 found no lower form. For this record DFT relaxed all but the 56 held atoms of the slab's 120 (Cu₆₄H₁₆O₄₀), in a periodic cell of 11.96 by 11.96 Å at 90° (1.43 nm²) that is 27.5 Å high.", "dft": "Plane-wave PAW DFT, with a cutoff of 540 eV (around which the plane waves fade out), the Γ point alone, Gaussian smearing of 0.01 eV and a dipole correction. Each gas is one molecule in a box, at the same cutoff. Structures were converged on r²SCAN+rVV10's own forces, to 0.03 eV/Å unless a doubt says otherwise, by our optimiser, in which a learned potential only chooses the next point. Each energy is then a single point with a search for lower electronic states, magnetic ones included. The values in HSE06-D3(BJ), optB88-vdW and rev-vdW-DF2 are such single points on r²SCAN+rVV10's structures, and not those methods' own minima or saddles. ωB97M-V was run only where r²SCAN+rVV10 gives the slab a gap of over 1.2 eV in all the states concerned.", "search_for_poses": "Poses of the whole molecule were proposed by the learned potential PET-MAD-S 1.6.0 and another learned potential, from 208 starts and by brief heating. DFT relaxed 7 of the lowest. The bound state is the lowest that stayed whole, of those and of the reactions' own starts, and a lower one may exist.", "search_for_reactions": "The sorts of reaction were chosen by rule, from the molecule's groups and the face's sites. Each was searched with the potential PET-MAD (PET-MAD-S 1.6, learned from r²SCAN without spin), with D3(BJ) added, from many docked starts at a few sites of each kind and from the lowest poses, by climbing from half-made bonds and by driving them. A second search with a learned potential proposed further paths. DFT followed the likeliest paths of the likeliest sorts, going by their tops and by how firmly their products are held. A product is its own path's, and a lower one may lie at another site. A saddle has a negative curvature in DFT, and was followed down on both sides. No barrier was searched for between the gas, the bound state and a path's own start. A lower path, or another reaction altogether, may exist.", "warnings": "The optimiser's points go through the program's interface for dynamics, which can warn of a trajectory's energy whenever the search jumps to an unrelated structure. A real change of electronic state at a given structure shows against its single point, and is then listed as a doubt.", "states": "All of these are r²SCAN+rVV10's, unless a key names another method. An atom's number is its place in the cell, and a bonded neighbour is any atom within about 1.3 times the sum of the covalent radii, which at a saddle can be a mere contact. Energies count from the surface before the step, with any arriving gas far away. An imaginary wavenumber is from DFT's curvature along a direction that the optimiser's model gave, so its size is a lower limit. A slab's gap and edges are those of the whole thin slab at its k-points, surface states and underside included, so they aren't the material's own. Where a molecule has no bound empty level, its LUMO is a state of its box. The dipole is the whole cell's, and is positive where its positive end is on top. Positions are those of the molecule and the atoms that hold it, with the vacuum along +z."}, "known_errors": ["This method's transition states missed our check against measurements: r²SCAN+rVV10 put 18 of 19, mostly of small molecules on silicon and metals, lower against the gas than experiments do, and was off by 0.38 eV on average (76% of their mean size, or 3.7 decades in a rate at 250 °C), and rev-vdW-DF2 by 0.30 eV (59%). A second check judged r²SCAN+rVV10's mean errors by pass marks that we fixed beforehand. Its measurements are mostly of small molecules, and its desorptions mostly of weakly bound ones, near 200 K. The 55 free-energy barriers to desorption from metals were 22% off, mostly too high, which passes, but is no better than guessing one value for all (rev-vdW-DF2 was 30% off, mostly too low, and misses). Without Au and Ag r²SCAN+rVV10's error is 32%, which would miss. The 31 on bare oxides and graphite were 18% off, which passes (rev-vdW-DF2 was 29% off, and misses). The 20 prefactors of desorption were 1.5 decades off, mostly too high, which only just passes, but is no better than guessing one value for all. The 16 free-energy barriers to a first reaction on metals were 26% off, mostly too low, which misses (rev-vdW-DF2 was 26% off, mostly too low, and misses). The 14 free-energy barriers to a layer's decomposition on metals were 51% off, mostly too high, which misses, and is no better than guessing one value for all (rev-vdW-DF2 was 50% off, and misses). The worst was four times too high, in a perfect layer that left its fragments no free site, and 3 more layers gave no value. The 10 chances that a precursor reacts at a collision were 4.2 decades off, too high in 8, which misses, and is no better than guessing one value for all (rev-vdW-DF2 was 4.0 decades off, too high in 8, and misses). About half of those references are our estimates from the dose that saturates a face, whereas the calculation is for its best site. The 12 chances that H₂ or CH₄ reacts at a collision with a metal were 1.6 decades off, too high in 12, which passes (rev-vdW-DF2 was 1.0 decades off, too high in 10, and passes). The 43 full layers' densities were 27% off, which misses. On metals the outcome was right for 42 of 43 molecules that react on heating, and 18 of 27 that leave whole, which misses. Another 5 of its slowest cases hadn't ended. No rate was checked for a precursor of Mo, Ru or Hf, on a native oxide, or for any precursor on a layer.", "In r²SCAN+rVV10, 39 bound states moved by 0.02 eV on average (1% of the binding), and by 0.2 eV at most. The tops of 34 fastest reactions moved by 0.11 eV (11% of the barrier): four were lower by 0.1 to 0.5 eV, and three were higher, the worst by 0.8 and 1.2 eV. Once a slower reaction's top fell by 0.5 eV, which made it the fastest. Both searches share their potentials and their rules for sites, so they can miss the same path.", "Outside the rates, energies are electronic ones, extrapolated to no smearing, with no zero-point, thermal or entropy terms and no spin–orbit coupling. They hold for this slab and coverage, and the slab's size wasn't varied for this case.", "The face is one ideal slab, without steps, defects or impurities other than any that its description names, and it carries one such molecule in each cell.", "These are calculated steps on ideal slabs, and no forecast of whether or where a film grows, even where the methods agree. A rule that we built on such steps called 22 of 50 published cases of selective deposition rightly (44%), where always saying “no selectivity” gets 25."], "doubts": ["A real native oxide is disordered, can have Cu(II) at its top, and has the metal beneath it. This slab has none of those, and no Cu that lacks a bond.", "Some of these results are doubtful; see the notes after them."], "binding": {"value": {"quantity": "adsorption energy, which is negative where it binds. With its sign turned it's the barrier to desorption, if none lies in the way of adsorption", "eV": {"r²SCAN+rVV10": -1.32, "HSE06-D3(BJ)": -1.24, "optB88-vdW": -1.09, "rev-vdW-DF2": -0.93}, "agreement": "The slab's 4 methods with dispersion agree on the sign, and span 0.39 eV, or 30% of r²SCAN+rVV10's value."}, "relaxed_poses_above_the_lowest_in_r²SCAN+rVV10_eV": "0.00 (it reacted), 0.11, 0.24, 0.27, 0.29, 0.29, 0.30 (it reacted). These are the relaxations' own energies, before any search for a lower magnetic state.", "held_by": "1 bond between its Ti and the face's O, 1 bond between its Cl and the face's Cu and 1 hydrogen bond between its Cl and the face's H", "shortest_distances_Å": {"its Ti to the face's O": 1.85, "its Cl to the face's Cu": 2.24, "its Cl to the face's H": 2.26}, "its_most_stretched_bond": "Ti–Cl, by 13%", "states": {"the surface alone": {"bonded_neighbours_Å": {"Cu88": "O73 1.84, O104 1.85", "O104": "H120 0.97, Cu96 1.85, Cu88 1.85"}, "bader_charges_e": {"Cu88": 0.59, "O104": -1.16}, "gap_eV": {"r²SCAN+rVV10": 1.15, "HSE06-D3(BJ)": 2.39}, "band_edges_from_the_vacuum_eV": {"r²SCAN+rVV10": {"highest_filled": -4.15, "lowest_empty": -3.0}, "HSE06-D3(BJ)": {"highest_filled": -4.9, "lowest_empty": -2.5}}, "dipole_e_Å": 0.01}, "the free molecule": {"bonded_neighbours_Å": {"Ti121": "Cl125 2.17, Cl123 2.17, Cl122 2.17, Cl124 2.17", "Cl123": "Ti121 2.17"}, "bader_charges_e": {"Ti121": 2.03, "Cl123": -0.51}, "homo_lumo_gap_eV": {"r²SCAN+rVV10": 4.07, "HSE06-D3(BJ)": 5.11}}, "the bound molecule": {"bonded_neighbours_Å": {"Cu88": "O73 1.95, Cl123 2.24, Cu96 2.46, Cu72 2.52, Cu64 2.63, Cu93 2.78", "O104": "H120 0.99, Ti121 1.85, Cu96 1.98", "Ti121": "O104 1.85, Cl125 2.19, Cl122 2.28, Cl124 2.29, Cl123 2.45", "Cl123": "Cu88 2.24, Ti121 2.45"}, "bader_charges_e": {"Cu88": 0.46, "O104": -1.2, "Ti121": 2.11, "Cl123": -0.61, "sum over the atoms from the gas": -0.25}, "gap_eV": {"r²SCAN+rVV10": 0.53, "HSE06-D3(BJ)": 1.57}, "dipole_e_Å": -0.7}}, "vibrations": {"method": "r²SCAN+rVV10, harmonic, with imaginary wavenumbers written as negative", "moving_atoms": "HCl4OTi", "zero_point_energy_less_the_reactants_eV": -0.0, "wavenumbers_per_cm": [3302, 976, 686, 604, 462, 372, 352, 316, 262, 241, 214, 170, 169, 155, 114, 80, 69, 59, 42, 39, 37]}, "positions_Å": "Cu64 1.37 3.01 11.97; Cu72 -1.47 2.97 11.91; O73 0.04 6.00 12.92; Cu88 -0.21 4.22 13.70; Cu93 -2.97 4.51 13.89; Cu96 -0.18 1.76 13.64; O104 0.64 1.66 15.44; H120 1.25 0.89 15.51; Ti121 -0.53 2.21 16.77; Cl122 -2.73 2.76 16.57; Cl123 -0.04 4.45 15.92; Cl124 -1.02 0.02 17.23; Cl125 0.44 2.66 18.69"}, "reactions": [{"sort": "exchange of its Cl with the face's O–H", "equation": "O–H* + TiCl₄ → O–TiCl₃* + HCl", "reacting_bonds": {"where_the_path's_search_began": "at an OH bonded to two Cu, with that group's own hydrogen", "bonds_to_form": ["H113–Cl125", "Ti121–O97"], "bonds_to_break": ["O97–H113"], "bonds_free_to_break_or_stay": ["Ti121–Cl125"]}, "outcome": "One saddle was found on the path.", "doubts": ["Some of these results are doubtful; see the notes after them."], "values": [{"quantity": "barrier, from the bound molecule to the highest saddle", "eV": {"r²SCAN+rVV10": 0.57, "HSE06-D3(BJ)": 0.52, "optB88-vdW": 0.5, "rev-vdW-DF2": 0.52}, "agreement": "The slab's 4 methods with dispersion span 0.07 eV, or 12% of r²SCAN+rVV10's value."}, {"quantity": "energy of the highest saddle, from the reactants apart", "eV": {"r²SCAN+rVV10": -0.75, "HSE06-D3(BJ)": -0.72, "optB88-vdW": -0.58, "rev-vdW-DF2": -0.41}, "agreement": "The slab's 4 methods with dispersion agree on the sign, and span 0.34 eV, or 45% of r²SCAN+rVV10's value."}, {"quantity": "reaction energy with all the products on the surface, from the reactants apart", "eV": {"r²SCAN+rVV10": -1.52, "HSE06-D3(BJ)": -1.7, "optB88-vdW": -1.37, "rev-vdW-DF2": -1.2}, "agreement": "The slab's 4 methods with dispersion agree on the sign, and span 0.50 eV, or 33% of r²SCAN+rVV10's value."}, {"quantity": "reaction energy with the by-product in the gas, from the reactants apart", "eV": {"r²SCAN+rVV10": -0.84, "HSE06-D3(BJ)": -1.07, "optB88-vdW": -0.83, "rev-vdW-DF2": -0.69}, "agreement": "The slab's 4 methods with dispersion agree on the sign, and span 0.38 eV, or 45% of r²SCAN+rVV10's value."}, {"quantity": "desorption energy of the by-product, which includes the surface's relaxation afterwards, with no barrier searched for", "eV": {"r²SCAN+rVV10": 0.68, "HSE06-D3(BJ)": 0.63, "optB88-vdW": 0.54, "rev-vdW-DF2": 0.51}, "agreement": "The slab's 4 methods with dispersion agree on the sign, and span 0.17 eV, or 25% of r²SCAN+rVV10's value."}], "states": [{"state": "the path's start", "is": "a minimum", "energy_eV": -1.08, "lengths_Å": {"H113–Cl125": 2.24, "Ti121–O97": 2.04, "O97–H113": 0.98, "Ti121–Cl125": 2.35}, "bonded_neighbours_Å": {"O97": "H113 0.98, Cu89 1.91, Cu81 1.92, Ti121 2.04", "H113": "O97 0.98", "Ti121": "O97 2.04, Cl124 2.21, Cl122 2.22, Cl123 2.27, Cl125 2.35", "Cl125": "Ti121 2.35"}, "bader_charges_e": {"O97": -1.22, "H113": 0.59, "Ti121": 2.07, "Cl125": -0.64, "sum over the atoms from the gas": -0.25}, "gap_eV": {"r²SCAN+rVV10": 0.42, "HSE06-D3(BJ)": 1.34}, "dipole_e_Å": -0.59}, {"state": "the saddle", "is": "a saddle", "energy_eV": -0.75, "lengths_Å": {"H113–Cl125": 1.72, "Ti121–O97": 1.89, "O97–H113": 1.08, "Ti121–Cl125": 3.14}, "angles_deg": {"O97–H113–Cl125": 158, "Ti121–Cl125–H113": 45, "H113–O97–Ti121": 96, "Cl125–Ti121–O97": 60}, "imaginary_wavenumber_per_cm": 76, "bonded_neighbours_Å": {"O97": "H113 1.08, Ti121 1.89, Cu81 1.92, Cu89 1.93", "H113": "O97 1.08", "Ti121": "O97 1.89, Cl124 2.19, Cl123 2.20, Cl122 2.21", "Cl125": "none"}, "bader_charges_e": {"O97": -1.21, "H113": 0.58, "Ti121": 2.05, "Cl125": -0.7}, "gap_eV": {"r²SCAN+rVV10": 0.2, "HSE06-D3(BJ)": 0.98}, "dipole_e_Å": -0.44}, {"state": "the path's end", "is": "a minimum", "energy_eV": -1.52, "lengths_Å": {"H113–Cl125": 1.68, "Ti121–O97": 1.74, "O97–H113": 5.0, "Ti121–Cl125": 6.37}, "bonded_neighbours_Å": {"O97": "Ti121 1.74, Cu89 1.84, Cu81 1.84", "H113": "O102 1.10, Cl125 1.68", "Ti121": "O97 1.74, Cl123 2.20, Cl122 2.21, Cl124 2.26", "Cl125": "H113 1.68"}, "bader_charges_e": {"O97": -1.11, "H113": 0.59, "Ti121": 2.06, "Cl125": -0.7}, "gap_eV": {"r²SCAN+rVV10": 0.69, "HSE06-D3(BJ)": 1.69}, "dipole_e_Å": -0.51, "other_bonds_since_the_reactants": "O102–H113 formed"}, {"state": "the surface after the step", "is": "a minimum", "lengths_Å": {"Ti121–O97": 1.74}, "bonded_neighbours_Å": {"O97": "Ti121 1.74, Cu89 1.84, Cu81 1.84", "Ti121": "O97 1.74, Cl123 2.22, Cl122 2.22, Cl124 2.23"}, "bader_charges_e": {"O97": -1.11, "Ti121": 2.06}, "gap_eV": {"r²SCAN+rVV10": 0.75, "HSE06-D3(BJ)": 1.77}, "band_edges_from_the_vacuum_eV": {"r²SCAN+rVV10": {"highest_filled": -4.62, "lowest_empty": -3.86}, "HSE06-D3(BJ)": {"highest_filled": -5.28, "lowest_empty": -3.51}}, "dipole_e_Å": -0.35}, {"state": "the leaving gas", "is": "a molecule of HCl", "lengths_Å": {"H113–Cl125": 1.28}, "bonded_neighbours_Å": {"H113": "Cl125 1.28", "Cl125": "H113 1.28"}, "bader_charges_e": {"H113": 0.29, "Cl125": -0.29}, "homo_lumo_gap_eV": {"r²SCAN+rVV10": 7.77, "HSE06-D3(BJ)": 8.29}}], "positions_Å": {"the saddle": "Cu81 3.03 7.35 13.72; Cu89 2.85 4.72 13.79; O97 2.65 6.10 15.12; H113 1.61 6.15 15.40; Ti121 3.29 5.49 16.80; Cl122 2.88 3.33 16.99; Cl123 5.45 5.74 16.48; Cl124 2.90 6.70 18.57; Cl125 0.22 5.96 16.39", "the surface after the step": "Cu81 2.98 7.38 13.73; Cu89 2.98 4.55 13.74; O97 2.93 5.97 14.91; Ti121 3.21 6.13 16.62; Cl122 2.08 4.46 17.56; Cl123 5.39 5.96 16.96; Cl124 2.42 8.12 17.25"}, "notes_on_the_results": {"doubts": ["By the path's end, O102–H113 formed, and H113–Cl125 parted too. The energies include that."]}}, {"sort": "scission of its Ti–Cl bond", "equation": "TiCl₄ → TiCl₃* + Cl*, with one of the face's OH pulled off it and onto the Ti, so that the unit has no bond to the face", "reacting_bonds": {"where_the_path's_search_began": "with the molecule's Ti brought to an OH bonded to two Cu, and its Cl to a Cu atom bonded to two O, across the bond between those", "bonds_to_form": ["Ti121–O104", "Cl123–Cu96"], "bonds_to_break": ["Ti121–Cl123"], "bonds_free_to_break_or_stay": ["O104–Cu96"]}, "outcome": "One saddle was found on the path.", "doubts": ["Some of these results are doubtful; see the notes after them."], "values": [{"quantity": "barrier, from the bound molecule to the highest saddle", "eV": {"r²SCAN+rVV10": 0.06, "HSE06-D3(BJ)": -0.02, "optB88-vdW": 0.03, "rev-vdW-DF2": 0.03}, "agreement": "The slab's 4 methods with dispersion lie on both sides of zero, and span 0.08 eV, about a value near zero."}, {"quantity": "energy of the highest saddle, from the reactants apart", "eV": {"r²SCAN+rVV10": -1.27, "HSE06-D3(BJ)": -1.25, "optB88-vdW": -1.05, "rev-vdW-DF2": -0.9}, "agreement": "The slab's 4 methods with dispersion agree on the sign, and span 0.37 eV, or 29% of r²SCAN+rVV10's value."}, {"quantity": "reaction energy with all the products on the surface, from the reactants apart", "eV": {"r²SCAN+rVV10": -1.66, "HSE06-D3(BJ)": -1.97, "optB88-vdW": -1.58, "rev-vdW-DF2": -1.46}, "agreement": "The slab's 4 methods with dispersion agree on the sign, and span 0.51 eV, or 31% of r²SCAN+rVV10's value."}], "notes": ["In the potential, 2 of the 26 paths that were found reached the product with no saddle."], "states": [{"state": "the saddle", "is": "a saddle", "energy_eV": -1.27, "lengths_Å": {"Ti121–O104": 1.8, "Cl123–Cu96": 2.94, "Ti121–Cl123": 2.58, "O104–Cu96": 2.1}, "angles_deg": {"Cl123–Ti121–O104": 83, "Cu96–O104–Ti121": 112, "Ti121–Cl123–Cu96": 72, "O104–Cu96–Cl123": 70}, "imaginary_wavenumber_per_cm": 36, "bonded_neighbours_Å": {"Cu96": "O75 1.96, O104 2.10, Cu88 2.44, Cu72 2.56, Cu64 2.58", "O104": "H120 1.00, Ti121 1.80, Cu96 2.10", "Ti121": "O104 1.80, Cl125 2.20, Cl124 2.26, Cl122 2.29, Cl123 2.58", "Cl123": "Cu88 2.18, Ti121 2.58"}, "bader_charges_e": {"Cu96": 0.5, "O104": -1.19, "Ti121": 2.11, "Cl123": -0.61, "sum over the atoms from the gas": -0.25}, "gap_eV": {"r²SCAN+rVV10": 0.55, "HSE06-D3(BJ)": 1.62}, "dipole_e_Å": -0.65, "other_bonds_since_the_reactants": "Cu88–Cl123 formed, and Cu88–O104 parted"}, {"state": "the path's end", "is": "a minimum", "energy_eV": -1.66, "lengths_Å": {"Ti121–O104": 1.73, "Cl123–Cu96": 2.15, "Ti121–Cl123": 4.51, "O104–Cu96": 3.22}, "bonded_neighbours_Å": {"Cu96": "O75 1.87, Cl123 2.15, Cu88 2.65, Cu72 2.75", "O104": "H120 1.03, Ti121 1.73", "Ti121": "O104 1.73, Cl125 2.19, Cl124 2.22, Cl122 2.22", "Cl123": "Cu88 2.14, Cu96 2.15"}, "bader_charges_e": {"Cu96": 0.54, "O104": -1.14, "Ti121": 2.1, "Cl123": -0.56, "sum over the atoms from the gas": -0.17}, "gap_eV": {"r²SCAN+rVV10": 0.66, "HSE06-D3(BJ)": 1.81}, "dipole_e_Å": -0.45, "other_bonds_since_the_reactants": "Cu88–Cl123 formed, and Cu88–O104 parted"}], "notes_on_the_results": {"doubts": ["Its product is a neutral TiHOCl₃ with no bond to the face, which could desorb. That wasn't calculated, so its rate isn't that of anything's staying, and leaves out any escape before that product falls back."]}}], "rates": {"about": "Rates are by transition-state theory, from each named method's energies on r²SCAN+rVV10's structures, with a value for each temperature. The spread is the range of the methods' logarithms. rev-vdW-DF2 and optB88-vdW are close kin, so their agreement shows little. Gases are ideal, with their translation, rigid rotation, symmetry number and spin. Calculated vibrations are r²SCAN+rVV10's harmonic ones, of the whole molecule and of the surface's light atoms that it engages. A small imaginary one counts as real, and any under 50 cm⁻¹ is raised to that. Estimated vibrations come from a rule of ours, which turns a gas's rigid motions into soft vibrations and is fitted to calculated ones, so their prefactors are only typical ones. On 919 calculated states, most of them outside that fit, it misses the free energy's thermal part by 12% on average (about 13-fold in a rate at 280 °C), and by far more with bulky ligands, so it's shifted to match a like calculated state where there is one. Every site is taken to cover 0.2 nm², to match the calculated one, to ignore its neighbours and to trap each molecule that strikes it while it's empty. Desorption follows from that by detailed balance. “At once” marks a constant over kT/h, about 10¹³ s⁻¹, where this theory fails and no spread is given. A reaction's rate is how fast an unreacted site is converted for good, if that were its only reaction. A product can fall back until its by-product leaves, or until a further step uses it up, which is assumed to take a second. Only the time that a site spends unreacted is counted, so a rate can exceed that step's. The rate includes the wait for a molecule, so it can't exceed the collisions, and methods that all reach that limit may still differ on the barrier. Tunnelling, other conformers and a weakly bound molecule's free gliding are left out, so the spread isn't the whole error. These are single steps on an ideal face, and not rates of growth.", "celsius": [150, 250, 350, 450], "gas_pressure_Pa": 10, "log10_collisions_with_a_site_per_second": [4.3, 4.2, 4.2, 4.2], "the_whole_molecule": {"vibrations": "calculated", "entropy_of_adsorption_J_per_mol_K_at_250_C_and_1_bar": -164, "desorption": {"log10_prefactor_per_second_at_250_C": 16.6, "arrhenius_activation_energy_eV_at_250_C": {"r²SCAN+rVV10": 1.23, "rev-vdW-DF2": 0.84, "optB88-vdW": 1.0, "HSE06-D3(BJ)": 1.15}, "log10_rate_constant_per_second": {"r²SCAN+rVV10": [1.8, 4.7, 6.6, 7.9], "rev-vdW-DF2": [6.5, 8.4, 9.7, 10.6], "optB88-vdW": [4.6, 6.9, 8.5, 9.5], "HSE06-D3(BJ)": [2.9, 5.5, 7.3, 8.5], "spread": [4.7, 3.7, 3.1, 2.7]}}, "log10_share_of_sites_taken_if_it_did_not_react": {"r²SCAN+rVV10": [0.0, -0.6, -2.4, -3.8], "rev-vdW-DF2": [-2.2, -4.2, -5.5, -6.5], "optB88-vdW": [-0.5, -2.7, -4.3, -5.4], "HSE06-D3(BJ)": [0.0, -1.3, -3.1, -4.4], "spread": [2.2, 3.6, 3.1, 2.7]}}, "reactions": [{"equation": "O–H* + TiCl₄ → O–TiCl₃* + HCl", "vibrations": "calculated and estimated", "over_its_transition_state_from_the_bound_molecule": {"log10_prefactor_per_second_at_250_C": 12.3, "arrhenius_activation_energy_eV_at_250_C": {"r²SCAN+rVV10": 0.5, "rev-vdW-DF2": 0.45, "optB88-vdW": 0.43, "HSE06-D3(BJ)": 0.45}, "log10_rate_constant_per_second": {"r²SCAN+rVV10": [6.4, 7.5, 8.3, 8.8], "rev-vdW-DF2": [7.0, 8.0, 8.7, 9.2], "optB88-vdW": [7.1, 8.1, 8.8, 9.3], "HSE06-D3(BJ)": [7.0, 8.0, 8.7, 9.2], "spread": [0.7, 0.6, 0.5, 0.5]}}, "log10_reverse_rate_constant_per_second": {"r²SCAN+rVV10": [3.5, 5.4, 6.6, 7.5], "rev-vdW-DF2": [3.3, 5.2, 6.4, 7.4], "optB88-vdW": [3.3, 5.2, 6.4, 7.4], "HSE06-D3(BJ)": [1.0, 3.3, 4.9, 6.0], "spread": [2.5, 2.1, 1.7, 1.5]}, "desorption_of_its_by_product": {"log10_prefactor_per_second_at_250_C": 15.6, "arrhenius_activation_energy_eV_at_250_C": {"r²SCAN+rVV10": 0.63, "rev-vdW-DF2": 0.46, "optB88-vdW": 0.49, "HSE06-D3(BJ)": 0.58}, "log10_rate_constant_per_second": {"r²SCAN+rVV10": [8.1, 9.5, 10.5, 11.2], "rev-vdW-DF2": [10.1, 11.1, 11.8, 12.3], "optB88-vdW": [9.7, 10.8, 11.6, 12.1], "HSE06-D3(BJ)": [8.7, 10.0, 10.9, 11.5], "spread": [2.0, 1.6, 1.3, 1.1]}}, "log10_chance_that_a_colliding_molecule_reacts_before_it_leaves": {"r²SCAN+rVV10": [0.0, 0.0, 0.0, -0.1], "rev-vdW-DF2": [-0.1, -0.6, -1.1, -1.5], "optB88-vdW": [0.0, 0.0, -0.2, -0.5], "HSE06-D3(BJ)": [0.0, 0.0, 0.0, -0.1], "spread": [0.1, 0.6, 1.1, 1.4]}, "log10_rate_per_site_per_second_if_it_were_the_only_reaction": {"r²SCAN+rVV10": [4.3, 4.2, 4.2, 4.1], "rev-vdW-DF2": [4.1, 3.6, 3.1, 2.7], "optB88-vdW": [4.3, 4.2, 4.0, 3.7], "HSE06-D3(BJ)": [4.3, 4.2, 4.2, 4.1], "spread": [0.2, 0.6, 1.1, 1.4]}}, {"equation": "TiCl₄ → TiCl₃* + Cl*, with one of the face's OH pulled off it and onto the Ti, so that the unit has no bond to the face", "note": "By r²SCAN+rVV10 at 250 °C its product mostly falls back, so its rate rests on the assumed further step, and would be higher if that is quicker.", "vibrations": "calculated", "over_its_transition_state_from_the_bound_molecule": {"log10_prefactor_per_second_at_250_C": 12.3, "log10_rate_constant_per_second": {"r²SCAN+rVV10": [11.8, 11.9, 12.0, 12.0], "rev-vdW-DF2": [12.1, 12.2, 12.2, 12.2], "optB88-vdW": [12.1, 12.1, 12.1, 12.2], "HSE06-D3(BJ)": [12.7, 12.6, 12.5, 12.5], "spread": [0.9, 0.7, 0.5, 0.5]}}, "log10_rate_per_site_per_second_if_it_were_the_only_reaction": {"r²SCAN+rVV10": [4.1, 3.3, 1.0, -0.8], "rev-vdW-DF2": [4.2, 1.6, -0.6, -2.2], "optB88-vdW": [4.3, 2.8, 0.4, -1.3], "HSE06-D3(BJ)": [4.3, 4.2, 3.4, 1.4], "spread": [0.2, 2.6, 4.0, 3.6]}}]}, "notes_on_the_results": {"doubts": ["The face has rearranged under the bound molecule, in that 1 of its Cu–O bonds parted. The binding includes that, and no barrier to it was searched for."]}, "run_times": ["placing of the adsorbate's starts, by geometry alone: 3 s on 4 vCPUs (Intel Xeon).", "relaxations with a learned potential, and not DFT, 2 runs (125 atoms): 3 to 20 s each on one shared H100.", "anneals by molecular dynamics, and relaxations with a learned potential, and not DFT, 3 runs (123 to 125 atoms): 36 to 94 s each on one shared H100.", "search for poses with the learned potential PET-MAD-S 1.6.0 and D3 (125 atoms): 905 s on 16 vCPUs (AMD EPYC).", "r²SCAN+rVV10 relaxation, with the learned potential PET-MAD choosing the steps, 14 runs (120 to 125 atoms): 50 to 862 s each on 16 vCPUs (AMD EPYC, Intel Xeon).", "r²SCAN+rVV10 single point, with a search for lower electronic states, 15 runs (120 to 125 atoms): 100 to 733 s each on 16 vCPUs (AMD EPYC, Intel Xeon).", "r²SCAN+rVV10 relaxation of a molecule in the DFT code, with the learned potential PET-MAD choosing the steps, 2 runs (2 to 5 atoms): 18 to 25 s each on 8 vCPUs (AMD EPYC, Intel Xeon).", "r²SCAN+rVV10 single point of a molecule in the DFT code, with a search for lower electronic states, 2 runs (2 to 5 atoms): 29 to 42 s each on 8 vCPUs (AMD EPYC, Intel Xeon).", "search for the step's paths with the learned potential PET-MAD and D3(BJ), 2 runs (125 atoms): 2,680 to 3,070 s each on 32 vCPUs (AMD EPYC).", "first guesses at the step's saddles with the learned potential PET-MAD and D3(BJ), 2 runs (125 atoms): 231 to 542 s each on 16 vCPUs (AMD EPYC).", "searches for saddles and their ends with a learned potential, and not DFT, 5 runs (125 atoms): 10 to 210 s each on one shared H100.", "turning groups about their bonds, with no energies: 2 s on 4 vCPUs (AMD EPYC).", "checks of the proposed structures with the learned potential PET-MAD and D3(BJ) (125 atoms): 313 s on 8 vCPUs (AMD EPYC).", "r²SCAN+rVV10 search for saddles and their ends in the DFT code, with the learned potential PET-MAD choosing the steps, 2 runs (125 atoms): 1,200 to 1,902 s each on 32 vCPUs (AMD EPYC, Intel Xeon).", "rev-vdW-DF2 single point of a molecule in the DFT code, with a search for lower electronic states, 2 runs (2 to 5 atoms): 19 to 35 s each on 8 vCPUs (AMD EPYC, Intel Xeon).", "optB88-vdW single point of a molecule in the DFT code, with a search for lower electronic states, 2 runs (2 to 5 atoms): 17 to 36 s each on 8 vCPUs (AMD EPYC, Intel Xeon).", "HSE06-D3(BJ) single point of a molecule in the DFT code, with a search for lower electronic states, 2 runs (2 to 5 atoms): 22 to 30 s each on 8 vCPUs (AMD EPYC, Intel Xeon).", "rev-vdW-DF2 single point, with a search for lower electronic states, 2 runs (120 to 125 atoms): 45 to 66 s each on 16 vCPUs (AMD EPYC).", "optB88-vdW single point, with a search for lower electronic states, 2 runs (120 to 125 atoms): 45 to 66 s each on 16 vCPUs (AMD EPYC).", "HSE06-D3(BJ) single point, with a search for lower electronic states (120 atoms): 27 s on one H100.", "rev-vdW-DF2 single points on 3 structures in the DFT code, with a search for lower electronic states (125 atoms): 363 s on 16 vCPUs (AMD EPYC).", "optB88-vdW single points on 3 structures in the DFT code, with a search for lower electronic states (125 atoms): 268 s on 16 vCPUs (Intel Xeon).", "HSE06-D3(BJ) single points on 3 structures in the DFT code, with a search for lower electronic states (125 atoms): 84 s on one H100.", "rev-vdW-DF2 single points on 4 structures in the DFT code, with a search for lower electronic states (125 atoms): 325 s on 16 vCPUs (AMD EPYC).", "optB88-vdW single points on 4 structures in the DFT code, with a search for lower electronic states (125 atoms): 396 s on 16 vCPUs (AMD EPYC).", "HSE06-D3(BJ) single points on 4 structures in the DFT code, with a search for lower electronic states (125 atoms): 6,359 s on 16 vCPUs (AMD EPYC).", "r²SCAN+rVV10 force constants by finite differences in the DFT code, 5 runs (120 to 125 atoms): 251 to 3,115 s each on 16 vCPUs (AMD EPYC, Intel Xeon).", "r²SCAN+rVV10 force constants by finite differences in the DFT code (5 atoms): 97 s on 8 vCPUs (AMD EPYC).", "HSE06-D3(BJ) single point, with a search for lower electronic states (125 atoms): 696 s on 16 vCPUs (AMD EPYC)."]}